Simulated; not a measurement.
{"formula": "TaMo7", "space_group": "Pmmm", "property": "orbital make-up of the electronic states", "method": {"name": "r²SCAN, with Löwdin's projections of the states", "program": "our DFT code", "known_error": "In our tests on 61 crystals, our DFT code and VASP agreed within 0.05 eV on a centre and 1 point on a share nine times in ten, but another choice of orbitals often changes a share by 10 to 60% of itself, and typically moves a centre by 0.1 eV, or by 0.3 for an early metal's d and 0.7 for a metal's p."}, "notes": ["Our DFT code projects the states on free atoms' orbitals, made orthogonal by Löwdin's method, and our own script averages over energy, so counts and shares are approximate.", "A shell's centre is the mean energy of the middle 80% of its filled states, over all its element's atoms, and its marks are the means around their 10% and 90% points. Its count includes its share of the bonds, so a formally empty shell has one too.", "Energies are from the Fermi level, and states are counted down to −17 eV. A shell may have gaps between its marks, so its centre is a mean and needn't be a level. Weight in a distant band can pull a mark far out, and the centre too.", "Densities of states are of both spins, and are converged to about 5%, except beside narrow peaks and in dips. Those at the Fermi level are averaged over about 0.1 eV, so beside a steep edge they take in its tail.", "The rest of the states lies in shells that aren't named, such as most elements' outer s, or in no orbital, as between the atoms. Most metals' empty p shells aren't projected on, so their neighbours' counts and shares take in part of that weight.", "These states are calculated without spin–orbit coupling, which would split Ta 5d."], "values": {"filled_shells": {"Ta 5d": {"electrons_per_atom": 3.9, "centre_eV": -2.59, "lower_mark_eV": -4.5, "upper_mark_eV": -0.9}, "Mo 4d": {"electrons_per_atom": 5.2, "centre_eV": -2.8, "lower_mark_eV": -4.6, "upper_mark_eV": -1.0}}, "states_at_the_fermi_level_per_eV_per_atom": 0.49, "mean_states_per_eV_per_atom_in_ranges_from_the_fermi_level": {"−1.5 to 0 eV": 0.75, "−0.3 to 0 eV": 0.48, "0 to 0.3 eV": 0.56, "0 to 1.5 eV": 0.82}, "shares_at_the_fermi_level_percent": {"Mo 4d": 78, "Ta 5d": 7, "the rest": 14}, "states_at_the_fermi_level_per_eV_per_atom_of_its_element": {"Ta 5d": 0.28, "Mo 4d": 0.44}}, "structure": {"cell": {"a": 3.17, "b": 4.48, "c": 8.96}, "sites": [["Ta", "1a", 0, 0, 0], ["Mo", "1c", 0, 0, 0.5], ["Mo", "1f", 0.5, 0.5, 0], ["Mo", "1h", 0.5, 0.5, 0.5], ["Mo", "2r", 0, 0.5, 0.2514], ["Mo", "2s", 0.5, 0, 0.2552]], "relaxed_in": "r²SCAN", "starting_structure": "a calculated one from the Alexandria database"}, "ground_state": {"method": "r²SCAN", "program": "our DFT code", "energy_above_hull_meV_per_atom": 5, "magnetic_order": "none"}, "notes_on_the_results": {"notes": ["Within 1.5 eV of the Fermi level the density of states, per eV and atom and averaged over about 0.1 eV, is highest (1.59) at the lower end of that range. Within 1.5 eV of the Fermi level it is lowest (0.42) at −0.35 eV."]}, "run_times": {"this_property": ["Our DFT code, r²SCAN single point with density of states (8 atoms, 352 k-points, 2,520-point k-mesh for the density of states): 39 s on 16 vCPUs (Intel Xeon)."]}}